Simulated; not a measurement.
{"fragment": "IrH", "formula": "IrH", "face": "Ir(111)", "about": "Part of a network of reactions for the thermal atomic layer deposition of Ir on itself. The slab was cut from the crystal at rev-vdW-DF2's lattice (a = 3.859 Å), and is 11.1 Å thick, with its lowest 67% of atoms held. In rev-vdW-DF2's tests of this slab with Cl, CO and an adatom, a finer k-mesh than the energies' moved an energy of adsorption by up to 0.02 eV (1.0%), a wider cell (where the site was the same) by 0.05 eV (2.3%), and more held layers by 0.06 eV (2.9%), where the percentages are of those energies' mean size.", "method": "Plane-wave PAW DFT. rev-vdW-DF2 made the structures and vibrations, from starts that learned potentials proposed, and r²SCAN+rVV10, optB88-vdW and RPBE are single points on those structures. optB88-vdW is close kin to rev-vdW-DF2, so their agreement shows little, and RPBE has no dispersion, so it binds large fragments too weakly. A star marks what is adsorbed. Each fragment is alone in its cell on a clean face, where a film that grows is crowded and rough. Energies are electronic, with no zero-point energy unless they say so. The slab is Ir96, with its lowest 64 atoms held, in a cell of 1.03 nm² by 27.5 Å, with a dipole correction. Its k-mesh is 2×2 shifted for structures and 3×3 shifted for energies, which are extrapolated from a Gaussian smearing of 0.2 eV. Each energy had a search for lower electronic states. rev-vdW-DF2's also tested for a magnet, and the other methods have spin only where it found one. Free molecules and solids were relaxed in rev-vdW-DF2 too, in cells and meshes of their own, and each method has one cutoff for them and the slab. Atoms count as bonded within 1.22 times the sum of their covalent radii plus 0.1 Å, and hollows of different stacking aren't told apart. Wavenumbers are with the slab held still, so by the reduced mass the stretch of a bond to one of its atoms is too low, by up to about half where that atom is much the lighter.", "search": "The learned potential PET-MAD relaxed 32 starts, which were made by docking it at random sites. It then tried 16 changes to the lowest. Another learned potential relaxed 48 more starts. DFT relaxed 3 of the proposed structures.", "known_errors": ["Against 9 binding energies of H, O and small molecules on Ru, Rh and Ir, derived from measurements, the mean absolute error was 0.33 eV (29% of the mean size) in rev-vdW-DF2, 0.49 (43%) in r²SCAN+rVV10, 0.33 (29%) in optB88-vdW and 0.29 (25%) in RPBE. In rev-vdW-DF2, all of them were too strong. RPBE's error is mostly that of NH₃ and two alkanes, which it binds too weakly or not at all. In rev-vdW-DF2, 7 differences between them of over 0.2 eV (0.61 on average) were 25% off, and 100% had the right sign. So rev-vdW-DF2 missed our pass mark (0.2 eV and 25%, with differences under 50% off and 85% right in sign). Trends between faces are barely tested. No measured case had a halogen, a precursor or a large ligand, or was on Mo or a compound.", "In all 26 whole reactions that were checked against tabulated enthalpies (of metal halides, carbonyls and RuO₄), all four methods put the way from the gaseous precursor to the film too far uphill, by a mean 1.6 to 1.9 eV a molecule (47% to 57% of the mean size). Their spread doesn't show this error, and how it's shared among the steps is unknown.", "A random 75 early fragments were searched again, about three times as hard and from another seed. In rev-vdW-DF2 that found a state over 0.1 eV lower (3% of a mean formation energy) in 6 of them, by at most 0.8 eV. The larger ones among them had had about 50 to 65 starts on PET-MAD, where later ones have 112."], "first_starts_that_became_something_else_on_PET-MAD": {"Ir* + H*": 3}, "formation_energy_eV": {"reaction": "Ir(solid) + 0.5 H2(g) → IrH*", "rev-vdW-DF2": 1.27, "r²SCAN+rVV10": 1.24, "optB88-vdW": 1.21, "RPBE": 1.23, "range": "0.06 eV, 5% of their mean size (0.06 eV without RPBE)", "signs": "agree"}, "in_rev-vdW-DF2": {"bonded": "Ir to 3 Ir", "bonds_to_the_slab_Å": {"Ir1–Ir(s)": [2.45, 2.45, 2.46]}, "own_bonds_Å": {"Ir1–H2": 1.63}, "bader_charge_e": -0.08, "bader_charges_e": {"Ir1": 0.08, "H2": -0.16}, "work_function_eV": {"clean": 5.75, "with_it": 5.71}, "d_band_centre_of_the_bonded_atoms_when_clean_eV": -2.13, "largest_move_of_a_slab_atom_Å": 0.15, "wavenumbers_cm-1": "79 83 157 350 358 2014", "poses_and_their_eV_above_it_on_the_structures_mesh": [["Ir to 3 Ir", 0.0], ["Ir to 3 Ir", 0.11], ["Ir to 3 Ir", 0.17]], "structure_Å": "Ir1 0.00 0.00 1.82; H2 0.04 -0.03 3.46; Ir(s) -1.49 -0.84 0.06; Ir(s) 1.47 -0.85 0.06; Ir(s) -0.01 1.71 0.06"}, "run_times": ["a search for a fragment's poses with the learned potential PET-MAD (98 atoms): 198 s on 16 vCPUs (AMD EPYC).", "relaxations with a learned potential, and not DFT (98 atoms): 6 s on one shared H100.", "rev-vdW-DF2 relaxation of a slab, 4 runs (96 to 98 atoms): 58 to 435 s each on 16 vCPUs (AMD EPYC).", "rev-vdW-DF2 single point on a slab, with a search for lower electronic states, 3 runs (96 to 98 atoms): 30 to 625 s each on 16 vCPUs (AMD EPYC).", "r²SCAN+rVV10 single point on a slab, with a search for lower electronic states, 2 runs (96 to 98 atoms): 206 to 263 s each on 16 vCPUs (AMD EPYC).", "optB88-vdW single point on a slab, with a search for lower electronic states, 2 runs (96 to 98 atoms): 52 to 67 s each on 16 vCPUs (AMD EPYC).", "RPBE single point on a slab, with a search for lower electronic states, 2 runs (96 to 98 atoms): 39 to 63 s each on 16 vCPUs (AMD EPYC).", "rev-vdW-DF2 force constants of an adsorbate by finite differences in the DFT code (98 atoms): 302 s on 16 vCPUs (AMD EPYC)."]}